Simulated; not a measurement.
{"material": "amorphous SiO₂/largely crystalline HfO₂ with an oxide layer of 75% Tc and 25% Ge", "family": "dipole layers between amorphous silica and largely crystalline hafnia", "design": {"dopant": "Ge", "codopant": "Tc", "share": 75}, "added_cations_1e14_per_cm2": {"Ge": 1.81, "Tc": 5.44}, "method": "Learned potentials made this structure. NEP89 quenched the two films, and PET-MAD relaxed them, and then, with every mass set to 25 u, melted the middle of the stack at 5000 K, held it at 3200 K for 4.5 ps, cooled it to 1400 K in 9 ps and then to 100 K, and relaxed it. r²SCAN at 500 eV (PAW, Γ point, dipole correction) then relaxed it for up to 12 steps, towards 0.12 eV/Å. Atoms tagged 0 stayed where the potentials put them, and those tagged 2 moved as one body. The undoped stacks' and crystalline oxides' values were calculated beforehand in the DFT code, with the same PAW files. A threshold shift is the vacuum step of a blank, which is the same stack with a layer of HfO₂, less this stack's. In trials with Tc alone, no chain of bonds joined the silica to the hafnia in 8 of 11 cells. The shift of such a cell is that of two separate faces with the oxide between them, and not of a bonded gate stack.", "check_against_measurements": "This method missed its check: for six elements, differences between mean shifts were 0.32 V off, where 0.25 was allowed and predicting no change gives 0.44. That supports a large change's direction, and not its size. The other quantities are unchecked. No measured shift was compared for Ge. No measured shift was compared for Tc.", "limits": "There is no silicon channel, gate metal or fixed charge, and the layer was put at the interface by hand. The potentials have no explicit long-range electrostatics. PET-MAD's energies favour large dipoles more than r²SCAN's do, so it probably exaggerates differences between layers. The slab's free faces can set its gap. The melt's height is fixed by an assumed volume for each oxide, which the added thickness mostly repeats.", "note": "This is one small glass. Its step scatters from glass to glass by 0.6 to 1.2 V, depending on the layer, so only the mean of many is a prediction. A state's shares are as the DFT code divides it among the atoms, and another division would give other shares.", "zero_of_the_shifts": "The blank only adds HfO₂ to HfO₂, which should shift nothing, yet its vacuum step lies 0.26 ± 0.05 V from that of the stack with no layer, for an unknown cause. So the zero of these shifts is unsure by about that much, and those from the blank were mostly more negative than the measured ones.", "r2SCAN": {"vacuum_step_hafnia_less_silica_eV": -1.63, "slab_gap_eV": 1.544, "highest_filled_state_shares": {"O": 0.95, "Si": 0.0, "Hf": 0.05, "Ge": 0.0, "Tc": 0.0}, "lowest_empty_state_shares": {"O": 0.49, "Si": 0.0, "Hf": 0.02, "Ge": 0.0, "Tc": 0.48}, "threshold_shift_V": -0.16, "largest_force_left_eV_per_angstrom": 2.167, "dopants": {"Ge": {"effective_coordination_number": 3.85, "oxygen_bond_angstrom": 1.74, "share_of_its_oxygens_on_Si": 0.0, "share_of_its_oxygens_on_Hf": 0.57}, "Tc": {"effective_coordination_number": 3.84, "oxygen_bond_angstrom": 1.704, "share_of_its_oxygens_on_Si": 0.0, "share_of_its_oxygens_on_Hf": 0.38}}, "Si_O_Si_bridges": 48, "oxygens_on_one_Si": 0, "O_O_bonds": 0}, "structure_from_the_learned_potentials": {"cell_angstrom": [10.5, 10.5, 32.0], "elements": "O O Si O Si O Si O O O O Si O Si O O Si O O O O O O Si O O O O Si O O O Si Si Si O O Si O O Si O Si O O Si Si O O Si O Si Si O Si Si O O O O O O O O O O O Si O O Si Si Hf O O Hf O Hf Hf O O O O O O Hf O Hf O O O O O Hf Hf O Hf Hf O O Hf Hf O O Hf Hf Hf O O Hf O Hf O O O O O O Hf Hf O O O Hf O Hf O O O O O O O O O O O O Hf O O O Hf Hf O O Ge O O O Tc Tc O Tc O O Tc O O O O Tc Tc O O O Ge O O O O O O O O O O", "tags": "111000110001001010101111110011110111101001001100010100001011100110110101222222112212222211212222122111211211212111222212121211211121111121121121111111111111111111111111111111111", "positions_angstrom": [[7.04, 2.663, 10.587], [3.496, 5.537, 10.125], [0.588, 6.217, 11.077], [10.055, 2.446, 9.167], [4.059, 4.326, 6.217], [10.076, 6.903, 8.009], [3.409, 6.157, 11.615], [7.977, 1.345, 12.613], [9.13, 8.247, 6.131], [6.52, 6.773, 7.972], [8.006, 0.011, 6.063], [4.378, 8.83, 10.79], [5.602, 4.932, 6.152], [1.937, 6.441, 5.91], [1.164, 7.286, 9.965], [5.473, 0.71, 6.8], [6.334, 5.397, 12.112], [7.048, 4.171, 8.204], [7.257, 6.712, 12.416], [9.766, 10.467, 7.916], [8.927, 0.372, 10.354], [5.601, 8.055, 10.116], [3.589, 9.533, 9.552], [3.02, 0.556, 9.526], [4.848, 3.433, 9.498], [9.83, 6.92, 11.813], [3.003, 5.303, 5.371], [2.064, 6.485, 7.535], [8.93, 0.165, 11.952], [6.87, 3.994, 12.812], [2.075, 3.393, 9.502], [4.725, 5.617, 12.458], [3.913, 1.186, 6.644], [8.373, 7.635, 11.618], [6.394, 3.828, 9.649], [4.791, 9.914, 11.932], [1.856, 5.859, 12.076], [9.46, 9.825, 6.426], [6.495, 5.199, 10.511], [7.665, 1.368, 8.257], [1.809, 9.397, 6.167], [8.081, 7.745, 10.005], [6.841, 5.403, 7.149], [6.835, 9.361, 8.176], [8.397, 9.148, 12.248], [0.575, 3.309, 10.124], [6.793, 7.977, 9.031], [0.389, 10.054, 5.642], [3.007, 0.001, 5.934], [4.208, 0.93, 12.039], [3.948, 2.685, 5.925], [3.455, 4.194, 9.241], [1.074, 7.456, 8.37], [0.328, 6.162, 5.604], [9.141, 1.09, 8.932], [9.542, 6.713, 6.482], [2.662, 0.936, 12.638], [3.537, 4.511, 7.698], [3.984, 1.393, 10.513], [5.365, 1.872, 12.659], [0.065, 4.833, 10.374], [3.166, 1.264, 8.089], [1.465, 8.93, 7.73], [0.734, 2.586, 11.569], [3.488, 7.759, 11.576], [2.218, 7.992, 5.405], [10.497, 0.255, 12.441], [6.836, 2.45, 12.204], [8.254, 5.712, 6.369], [1.558, 0.52, 10.253], [6.946, 0.243, 7.306], [1.251, 1.059, 11.791], [9.785, 8.776, 26.191], [2.782, 2.278, 24.622], [8.03, 4.682, 26.618], [8.034, 0.868, 25.103], [9.78, 2.281, 24.62], [4.532, 0.868, 25.106], [4.681, 5.075, 21.277], [6.696, 4.112, 21.481], [2.782, 7.526, 24.606], [1.033, 9.92, 26.623], [7.807, 1.28, 22.83], [8.036, 9.925, 26.624], [9.784, 4.999, 24.803], [6.284, 8.777, 26.195], [6.282, 10.253, 24.814], [1.035, 6.114, 25.086], [9.277, 5.395, 16.328], [1.252, 6.282, 23.012], [4.53, 9.924, 26.629], [6.07, 9.122, 20.752], [9.788, 7.527, 24.603], [2.784, 3.532, 26.204], [6.283, 3.535, 26.199], [8.031, 2.239, 26.575], [2.746, 2.337, 22.565], [9.782, 3.533, 26.202], [9.785, 10.253, 24.807], [4.45, 5.39, 18.839], [4.428, 10.329, 21.29], [8.017, 5.655, 20.893], [4.535, 2.237, 26.579], [5.998, 1.231, 20.916], [6.201, 7.769, 22.507], [1.034, 0.867, 25.102], [1.204, 10.287, 21.251], [1.033, 8.751, 22.612], [1.033, 7.478, 26.562], [9.616, 8.056, 22.504], [1.034, 4.676, 26.619], [1.02, 5.246, 21.275], [1.582, 6.889, 17.887], [7.799, 9.044, 22.66], [6.283, 5.0, 24.798], [8.036, 7.484, 26.557], [6.279, 2.279, 24.619], [2.785, 4.997, 24.805], [2.798, 7.643, 22.487], [8.034, 6.117, 25.084], [7.787, 3.109, 16.347], [4.535, 4.681, 26.62], [9.595, 4.106, 20.808], [2.783, 8.775, 26.194], [1.254, 0.917, 22.937], [7.803, 0.06, 21.186], [1.029, 2.234, 26.576], [4.558, 6.349, 22.946], [4.52, 8.897, 22.767], [2.486, 7.904, 14.536], [6.285, 7.53, 24.605], [9.709, 9.862, 21.292], [9.961, 6.542, 21.19], [0.777, 9.403, 19.112], [4.395, 0.55, 18.92], [4.136, 3.23, 20.306], [4.537, 7.483, 26.557], [6.048, 6.478, 20.888], [6.167, 2.463, 22.525], [2.783, 10.251, 24.81], [7.962, 6.443, 22.841], [4.538, 1.061, 22.974], [4.534, 6.116, 25.084], [2.486, 5.059, 17.997], [1.317, 4.41, 19.362], [3.119, 2.126, 15.068], [5.382, 6.312, 17.696], [2.869, 6.111, 20.987], [4.402, 3.657, 22.72], [3.184, 9.354, 16.758], [4.568, 2.262, 18.893], [0.447, 8.298, 17.826], [0.491, 2.557, 14.456], [1.63, 2.598, 15.693], [7.778, 10.092, 19.102], [2.844, 1.076, 20.969], [9.877, 2.784, 19.632], [1.711, 4.326, 16.335], [7.829, 4.964, 18.841], [8.498, 1.854, 20.02], [2.839, 9.034, 20.91], [3.693, 8.182, 15.664], [8.034, 4.583, 17.089], [1.381, 3.627, 22.207], [0.49, 9.086, 16.354], [3.991, 6.562, 16.593], [7.043, 8.566, 19.276], [8.118, 7.538, 20.136], [5.083, 8.71, 14.894], [9.381, 7.697, 17.948], [1.156, 1.496, 16.88], [3.456, 2.992, 17.761], [0.615, 1.655, 19.914], [6.489, 5.485, 16.607], [9.716, 3.264, 18.005], [5.988, 7.892, 18.057], [6.104, 2.66, 18.362]]}, "structure_after_r2SCAN": {"cell_angstrom": [10.5, 10.5, 32.0], "elements": "O O Si O Si O Si O O O O Si O Si O O Si O O O O O O Si O O O O Si O O O Si Si Si O O Si O O Si O Si O O Si Si O O Si O Si Si O Si Si O O O O O O O O O O O Si O O Si Si Hf O O Hf O Hf Hf O O O O O O Hf O Hf O O O O O Hf Hf O Hf Hf O O Hf Hf O O Hf Hf Hf O O Hf O Hf O O O O O O Hf Hf O O O Hf O Hf O O O O O O O O O O O O Hf O O O Hf Hf O O Ge O O O Tc Tc O Tc O O Tc O O O O Tc Tc O O O Ge O O O O O O O O O O", "tags": "111000110001001010101111110011110111101001001100010100001011100110110101222222112212222211212222122111211211212111222212121211211121111121121121111111111111111111111111111111111", "positions_angstrom": [[7.04, 2.662, 10.579], [3.502, 5.539, 10.12], [0.599, 6.219, 11.073], [10.055, 2.446, 9.167], [4.059, 4.326, 6.217], [10.076, 6.903, 8.009], [3.419, 6.154, 11.613], [7.986, 1.349, 12.607], [9.13, 8.247, 6.131], [6.52, 6.773, 7.972], [8.006, 0.011, 6.063], [4.378, 8.834, 10.796], [5.602, 4.932, 6.152], [1.937, 6.441, 5.91], [1.173, 7.288, 9.962], [5.473, 0.71, 6.8], [6.342, 5.399, 12.099], [7.048, 4.171, 8.204], [7.279, 6.704, 12.388], [9.766, 10.467, 7.916], [8.941, 0.375, 10.356], [5.612, 8.07, 10.127], [3.592, 9.537, 9.557], [3.024, 0.557, 9.528], [4.844, 3.423, 9.498], [9.846, 6.93, 11.807], [3.003, 5.303, 5.371], [2.064, 6.485, 7.535], [8.941, 0.169, 11.952], [6.882, 3.998, 12.797], [2.078, 3.39, 9.507], [4.737, 5.616, 12.452], [3.913, 1.186, 6.644], [8.388, 7.637, 11.603], [6.389, 3.827, 9.644], [4.764, 9.919, 11.954], [1.865, 5.86, 12.07], [9.46, 9.825, 6.426], [6.485, 5.198, 10.499], [7.665, 1.368, 8.257], [1.809, 9.397, 6.167], [8.09, 7.749, 9.994], [6.841, 5.403, 7.149], [6.835, 9.361, 8.176], [8.412, 9.15, 12.24], [0.574, 3.315, 10.122], [6.793, 7.977, 9.031], [0.389, 10.054, 5.642], [3.007, 0.001, 5.934], [4.206, 0.948, 12.046], [3.948, 2.685, 5.925], [3.455, 4.194, 9.242], [1.074, 7.456, 8.37], [0.328, 6.162, 5.604], [9.141, 1.09, 8.932], [9.542, 6.713, 6.482], [2.667, 1.001, 12.664], [3.537, 4.511, 7.698], [3.987, 1.391, 10.516], [5.377, 1.879, 12.649], [0.07, 4.841, 10.365], [3.166, 1.264, 8.089], [1.465, 8.93, 7.73], [0.724, 2.599, 11.573], [3.493, 7.756, 11.574], [2.218, 7.992, 5.405], [10.502, 0.28, 12.46], [6.846, 2.456, 12.194], [8.254, 5.712, 6.369], [1.569, 0.528, 10.273], [6.946, 0.243, 7.306], [1.258, 1.08, 11.802], [10.423, 8.332, 27.21], [3.42, 1.835, 25.642], [8.668, 4.239, 27.637], [8.672, 0.424, 26.122], [10.418, 1.837, 25.639], [5.17, 0.424, 26.125], [5.296, 4.646, 22.349], [7.38, 3.641, 22.473], [3.42, 7.082, 25.625], [1.671, 9.476, 27.642], [8.482, 0.788, 23.851], [8.674, 9.481, 27.643], [10.422, 4.555, 25.823], [6.922, 8.333, 27.214], [6.92, 9.809, 25.833], [1.673, 5.67, 26.105], [10.038, 5.343, 17.895], [1.708, 5.941, 23.945], [5.168, 9.48, 27.648], [6.783, 8.587, 21.735], [10.426, 7.083, 25.623], [3.422, 3.088, 27.223], [6.921, 3.091, 27.218], [8.669, 1.795, 27.594], [3.378, 1.926, 23.585], [10.42, 3.089, 27.221], [10.423, 9.809, 25.827], [4.83, 5.394, 19.311], [5.121, 9.896, 22.332], [8.624, 5.193, 21.813], [5.173, 1.793, 27.599], [6.686, 0.691, 21.935], [6.87, 7.295, 23.55], [1.672, 0.424, 26.121], [1.887, 9.892, 22.29], [1.755, 8.396, 23.691], [1.671, 7.034, 27.581], [10.401, 7.563, 23.549], [1.672, 4.233, 27.639], [1.644, 4.92, 22.146], [2.326, 6.927, 18.678], [8.511, 8.505, 23.649], [6.921, 4.556, 25.817], [8.674, 7.04, 27.576], [6.917, 1.835, 25.638], [3.423, 4.553, 25.825], [3.456, 7.246, 23.507], [8.672, 5.673, 26.103], [8.602, 3.207, 17.224], [5.173, 4.237, 27.639], [10.266, 3.71, 21.768], [3.421, 8.331, 27.213], [1.89, 0.545, 23.943], [8.505, -0.483, 22.23], [1.667, 1.79, 27.596], [5.201, 5.901, 23.997], [5.205, 8.459, 23.787], [3.289, 7.766, 14.701], [6.923, 7.086, 25.624], [10.426, 9.383, 22.345], [10.482, 6.246, 22.004], [1.598, 9.307, 20.123], [4.784, 0.51, 19.607], [4.927, 3.056, 20.955], [5.175, 7.04, 27.576], [6.695, 6.02, 21.942], [6.866, 1.973, 23.507], [3.421, 9.808, 25.829], [8.623, 5.946, 23.801], [5.189, 0.621, 23.998], [5.172, 5.672, 26.104], [2.933, 4.974, 18.664], [1.894, 4.441, 20.156], [3.587, 2.702, 15.13], [5.818, 6.422, 18.34], [3.542, 5.745, 22.037], [5.078, 3.164, 23.636], [4.5, 9.538, 16.377], [4.985, 2.172, 19.435], [1.355, 8.431, 18.629], [0.946, 3.256, 14.602], [2.078, 3.013, 15.818], [8.628, 9.437, 20.206], [3.567, 0.697, 21.975], [10.429, 2.276, 20.679], [2.207, 4.512, 16.869], [8.526, 4.038, 19.845], [9.035, 1.347, 20.985], [3.512, 8.631, 21.944], [4.619, 8.032, 15.674], [8.614, 4.537, 18.193], [2.191, 3.286, 22.956], [1.846, 9.38, 17.338], [4.74, 6.707, 16.967], [7.674, 8.034, 20.174], [8.402, 6.543, 20.308], [6.029, 7.951, 14.77], [10.245, 8.046, 18.458], [1.598, 1.702, 16.757], [3.724, 2.905, 18.468], [1.176, 1.257, 21.158], [7.184, 5.515, 17.636], [10.615, 2.51, 19.039], [6.363, 7.935, 18.993], [6.456, 2.465, 18.703]]}, "run_times": ["melt and quench of 2 cells with the learned potential PET-MAD, 64 runs (177 atoms): 2,318 to 9,558 s each on 4 vCPUs (AMD EPYC, Intel Xeon).", "r²SCAN relaxation, 124 runs (177 atoms): 171 to 2,116 s each on 16 vCPUs (AMD EPYC, Intel Xeon).", "HSE06 single point, 3 runs (177 atoms): 938 to 993 s each on 16 vCPUs (AMD EPYC)."]}